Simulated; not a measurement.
{"formula": "KGe2SbBr8", "space_group": "P-1", "property": "relaxed structure and formation energy", "method": {"name": "r²SCAN+rVV10", "program": "dft"}, "notes": ["A learned potential took the relaxation's first steps, and DFT finished it. No distortion of lower symmetry was looked for, except any that an order of spins or orbitals brings, so the crystal may be unstable against one.", "The values with spin–orbit coupling rest on a further run, with no atom moved. All the others leave it out.", "The hull is built from a list of measured and predicted phases of these elements, in the same method. Most of those were relaxed by a learned potential and then loosely by DFT, which in a few left the potential's cell as it was.", "A label such as Br1 counts that element's sites, in the structure's order.", "Our list of phases has no other structure of this formula, so none was compared.", "The gap of a halide in r²SCAN+rVV10 is typically 25 to 35% too narrow, by our tests."], "values": {"formation_energy_eV_per_atom": -0.789, "energy_above_hull_meV_per_atom": 58, "cohesive_energy_eV_per_atom": 2.76, "band_gap_eV": 1.71, "gap_is_direct": false, "least_direct_gap_eV": 2.17, "density_g_per_cm3": 3.91, "volume_Å3_per_atom": 33.48, "magnetic_order": "none", "formation_energy_with_spin_orbit_eV_per_atom": -0.784, "band_gap_with_spin_orbit_eV": 1.64, "least_direct_gap_with_spin_orbit_eV": 2.07, "dimensions_of_bonding": 3, "is_polar": false, "nearest_neighbours_Å": {"Ge–Br": 2.47, "Sb–Br": 2.79, "K–Br": 3.16}, "neighbours": {"K": "6 Br (2 at 3.16, 2 at 3.17 and 2 at 3.22 Å) [KBr₆ octahedron, angles 78 to 102°]", "Ge": "5 Br (4 at 2.47 to 2.87 and 1 at 3.25 Å) [1 more Br at 3.48 Å]", "Sb": "6 Br (2 at 2.79, 2 at 2.81 and 2 at 2.85 Å) [SbBr₆ octahedron]", "Br1 and Br3": "1 Sb at 2.79 to 2.81 Å, 1 Ge at 2.79 to 2.87 Å and 1 K at 3.16 to 3.17 Å", "Br2": "1 Ge at 2.60 Å and 1 Sb at 2.85 Å (Ge–Br–Sb 129°)", "Br4": "2 Ge at 2.47 and 3.25 Å and 1 K at 3.22 Å"}, "lowest_mixture_of_other_formulas": [{"formula": "GeBr2", "space_group": "P2_1/c", "share_of_atoms": 0.5, "formation_energy_eV_per_atom": -0.563, "structure_is_from": "the Materials Project"}, {"formula": "K3Sb2Br9", "space_group": "P2_1/c", "share_of_atoms": 0.389, "formation_energy_eV_per_atom": -1.264, "structure_is_by_analogy": true}, {"formula": "SbBr3", "space_group": "Pnma", "share_of_atoms": 0.111, "formation_energy_eV_per_atom": -0.663, "structure_is_from": "the Materials Project"}], "energy_above_that_mixture_meV_per_atom": 58}, "structure": {"cell": {"a": 6.489, "b": 7.012, "c": 8.865, "alpha": 85.81, "beta": 87.72, "gamma": 88}, "sites": [["K", "1a", 0, 0, 0], ["Ge", "2i", 0.4716, 0.4734, 0.2514], ["Sb", "1b", 0, 0, 0.5], ["Br", "2i", 0.2497, 0.8315, 0.2804], ["Br", "2i", 0.2401, 0.3352, 0.4768], ["Br", "2i", 0.2686, 0.8519, 0.7236], ["Br", "2i", 0.2606, 0.3721, 0.048]], "relaxed_in": "r²SCAN+rVV10", "before_relaxation": {"source": "a calculated one from the Alexandria database", "space_group": "P-1", "cell": {"a": 6.768, "b": 7.283, "c": 9.2, "alpha": 86.8, "beta": 89.2, "gamma": 85.35}, "sites": [["K", "1a", 0, 0, 0], ["Ge", "2i", 0.4511, 0.4485, 0.2601], ["Sb", "1b", 0, 0, 0.5], ["Br", "2i", 0.2266, 0.8119, 0.2885], ["Br", "2i", 0.2349, 0.3141, 0.4689], ["Br", "2i", 0.2654, 0.8566, 0.7225], ["Br", "2i", 0.2766, 0.3552, 0.0464]]}}, "notes_on_the_results": {"notes": ["Through its 5 Br, Ge shares an edge with 1 Ge, and corners with 3 Sb. Through its 6 Br, Sb shares corners with 6 Ge. That count leaves out K.", "The formation energy is relative to bcc K, diamond Ge, rhombohedral Sb and solid Br₂.", "No moments survive from a start with parallel spins.", "The band gap is indirect, from the zone-boundary point k = (0, 0, 0.5) to the zone-boundary point k = (0, 0.5, 0). The least direct gap lies at a point near k = (0.04, 0.06, 0.44). Here k is in the reciprocal axes of the conventional cell."], "on_the_method": {"known_error": "On compounds with a large volume per atom in our tests, it missed measured formation enthalpies by 0.06 eV per atom and volumes by 1.7% on average. Its competing phases and elements may have used any of our builds. Put on one zero, their energies agreed within 0.13 meV per atom in nine of ten, but about one magnetic run in fifty ended in another state."}}, "run_times": {"relaxation_and_ground_state": ["The learned potential PET-MAD, first guess at the structure, which DFT may not use (12 atoms): 11 s on 4 vCPUs (AMD EPYC).", "r²SCAN+rVV10 single point (12 atoms, 24 k-points, spin-polarised): 10 s on 16 vCPUs (Intel Xeon).", "r²SCAN+rVV10 single point (12 atoms, 18 k-points): 5 s on 4 vCPUs (AMD EPYC).", "r²SCAN+rVV10 relaxation, 2 runs (12 atoms): 6 s (96 k-points, 2 steps) and 16 s (24 k-points, 10 steps) on 16 vCPUs.", "r²SCAN+rVV10 single point with band energies, 3 runs (12 atoms, 24 k-points): from 5 s (bands at 77 k-points) to 20 s (bands at 114 k-points) on 16 vCPUs, summing to 35 s.", "r²SCAN+rVV10+SOC single point with band energies (12 atoms, 18 k-points, bands at 14 k-points): 9 s on 16 vCPUs (Intel Xeon).", "Together these used 21 vCPU-minutes."]}}